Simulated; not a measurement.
{"film": "amorphous In–Ga–Zn oxide (In:Ga:Zn = 1:2:1)", "defect": "an oxygen vacancy", "method": "Plane-wave PAW DFT in VASP 6.6.1, with the potentials In_d, Ga_d_GW, Zn, O and H, at 450 eV, in a periodic amorphous cell of about 72 metal atoms, made self-consistent at the one k-point (¼, ¼, ¼). Each run begins with a rough one in PBEsol, which in a charged cell gives a BRMIX warning, as it starts from neutral atoms. Every run is a single point at a structure that r²SCAN relaxed in our DFT code, in a cell that a learned potential had quenched. A defect's structure is a minimum from a search about one site. It needn't be the lowest there, nor its charge the stable one. The cell has one defect for about 100 O, and a uniform background cancels any charge. Its O are matched to the perfect film's by the least movement, which also names any vacant site, and a distance from the defect is from the nearest of that site and its H. The O K edge is the absorption of X-rays by one O's 1s electron, in the dipole approximation, as the mean of three polarisations. The cell is made self-consistent, without spin, with a whole 1s electron or half of one taken from that O and from the cell, in the meta-GGA r²SCAN or LAK. With that density held, the empty levels are found at four special k-points. A line's energy is its level, plus the cost in total energy of the whole hole in the same functional, plus one constant for each method, which puts crystalline ZnO's highest peak at 537.6 eV, the median of seven published spectra, which span 1.1 eV. Lines are Gaussians, 1 eV wide at half height, and there are no vibrations or excitations of a second electron. Everything is for 528 to 548 eV. The edge is where the cross-section first reaches 0.25 Mb, the mean energy is weighted by it, and a peak is a maximum that stands out by 3% of the highest. An initial-state shift is the depth of r²SCAN's 1s level with no hole, less the mean in the perfect cell. For that, the levels of the half of the atoms that lie furthest from the defect are aligned with the perfect cell's. The O is the hydroxyl's, or at a vacancy the one within 4 Å whose level the vacancy changes most, up or down. It's compared with the O at the same site of the perfect film. A film's spectrum would be the mean over all its O. In, Ga and Zn count as bonded to O within 2.65, 2.35 and 2.5 Å, and to H within 2.45, 2.2 and 2.25, and H to O within 1.3.", "film's_making": "The film is modelled by 8 cubic, periodic and stoichiometric cells of 171 atoms, with no surface and no hydrogen of their own. A learned potential cooled each from a melt, at 10 K/ps from 1,900 to 700 K, at no pressure. r²SCAN relaxed the cells to zero pressure, though a cube keeps a shear stress of about 1 GPa, and aged them: it put a vacancy (neutral, and +2) or a proton at each O, or a hydride beside each metal atom, relaxed, undid that and relaxed again, and kept any form that was over 0.04 eV lower with no O–O or metal–metal bond. A wider search can still find lower ones. A sputtered or ALD film isn't made so, and its structure may differ.", "known_errors": "At three sites in r²SCAN with a whole hole, a 3×3×3 mesh in place of the four k-points changed the cross-section by 1% on average, and moved the edge and peaks by at most 0.1 eV, though a faint peak can come or go. No larger cell was tried, and no second code has repeated a spectrum.", "lab_check": "Six measured peaks of crystalline β-Ga₂O₃, In₂O₃ and Mg(OH)₂ were compared with our nearest ones. On the scale that we had fixed beforehand, from the highest peaks of ZnO and MgO, r²SCAN's with a whole hole were 1.0 eV off on average, or 30% of the peaks' spacing, which misses our bar of 15%. That matched different peaks of MgO, so after seeing the spectra we set the scale here on ZnO alone. On it the miss is 0.5 eV (15%) with a whole hole in either functional, which is no fresh test. Half a hole does as well on the oxides, but gives no separate first peak in the hydroxide. The heights weren't checked, and we found no measured spectrum of a film like these or of a defect.", "series": "O K edges: oxygen vacancies in amorphous In–Ga–Zn oxide (In:Ga:Zn = 1:2:1)", "cell": {"name": "cell 5, site 151", "atoms_with_no_defect": "In18 Ga36 Zn18 O99", "side_Å": 13.03, "film's_density_g/cm³": 5.66}, "charge": "0", "metals_about_the_vacant_site_in_the_perfect_film": "InGa2", "atoms_within_4_Å_of_the_defect_or_described_below,_by_their_numbers_in_this_cell,_xyz_in_Å": "the vacant site: 0.00 0.00 0.00; Ga 44: -0.26 0.28 -1.55; In 17: 1.48 1.09 0.30; Ga 51: -0.82 -0.65 2.13; O 89: -0.02 0.96 2.25; O 119: 0.02 -2.49 -0.97; O 75: -2.10 -0.15 -1.71; Zn 67: 1.17 -2.46 0.55; O 112: 0.39 -1.93 2.30; O 150: 2.73 -1.36 0.36; O 120: -0.86 2.08 -2.13; O 117: -2.48 -1.15 1.74; O 73: 0.66 0.09 -3.17; O 139: 1.12 3.07 -0.30; O 136: 2.89 0.72 -1.66; In 3: -3.45 -0.87 -0.23; Ga 29: -2.71 1.74 -1.70; O 98: 3.18 0.94 1.52; Ga 18: 3.33 -1.05 -1.35; Zn 69: -0.59 3.80 -0.97; Ga 50: -1.54 -3.50 -1.05", "O": "atom 112", "is": "the most changed O within 4 Å", "neighbours_(and_how_many_O_each_metal_has)": "Ga at 1.77 Å (3 O), Zn at 1.98 Å (4 O), In at 2.10 Å (5 O)", "from_the_defect_Å": 3.03, "in_the_perfect_film": "Ga at 1.81 Å (4 O), Zn at 1.98 Å (4 O), In at 2.06 Å (5 O)", "moved_from_there_Å": 0.11, "initial-state_shift_in_r²SCAN_eV": 0.1, "of_which_the_change_from_the_perfect_film_eV": 0.5, "absorption_in_the_perfect_film": {"cross-section_in_Mb_at_every_0.5_eV_from_528_eV": {"r²SCAN, whole hole": "0.00 0.00 0.00 0.00 0.00 0.01 0.05 0.19 0.41 0.49 0.47 0.57 0.66 0.71 0.79 0.79 0.76 0.78 0.98 1.16 1.07 0.89 0.75 0.63 0.54 0.49 0.47 0.42 0.38 0.37 0.38 0.37 0.36 0.33 0.33 0.36 0.36 0.34 0.31 0.29 0.29", "r²SCAN, half a hole": "0.00 0.00 0.00 0.00 0.00 0.02 0.09 0.23 0.38 0.42 0.44 0.50 0.55 0.63 0.72 0.78 0.74 0.78 1.01 1.15 1.17 1.22 1.15 0.96 0.81 0.72 0.64 0.56 0.51 0.51 0.51 0.47 0.42 0.41 0.42 0.43 0.42 0.37 0.34 0.34 0.35", "LAK, whole hole": "0.00 0.00 0.00 0.00 0.00 0.02 0.09 0.26 0.45 0.48 0.48 0.58 0.61 0.70 0.78 0.76 0.73 0.77 0.96 1.08 0.95 0.82 0.74 0.62 0.52 0.49 0.47 0.42 0.38 0.36 0.36 0.35 0.34 0.32 0.33 0.35 0.35 0.31 0.29 0.28 0.29"}, "peaks_in_eV_(and_Mb)": {"r²SCAN, whole hole": "535.2 (0.80), 537.5 (1.16), 545.8 (0.36)", "r²SCAN, half a hole": "535.5 (0.78), 538.5 (1.22)", "LAK, whole hole": "535.0 (0.79), 537.4 (1.08), 545.7 (0.36)"}, "edge_eV": {"r²SCAN, whole hole": 531.64, "r²SCAN, half a hole": 531.55, "LAK, whole hole": 531.48}, "mean_energy_eV": {"r²SCAN, whole hole": 538.61, "r²SCAN, half a hole": 539.04, "LAK, whole hole": 538.52}}, "absorption_with_the_defect": {"cross-section_in_Mb_at_every_0.5_eV_from_528_eV": {"r²SCAN, whole hole": "0.00 0.00 0.00 0.00 0.00 0.02 0.11 0.24 0.39 0.76 0.91 0.63 0.46 0.49 0.52 0.56 0.66 0.78 0.92 1.07 0.98 0.77 0.66 0.60 0.61 0.61 0.54 0.45 0.39 0.40 0.41 0.41 0.42 0.42 0.39 0.35 0.35 0.37 0.36 0.32 0.29", "r²SCAN, half a hole": "0.00 0.00 0.00 0.00 0.00 0.03 0.12 0.23 0.40 0.67 0.83 0.69 0.56 0.53 0.53 0.60 0.70 0.75 0.89 1.07 1.09 0.96 0.85 0.84 0.86 0.81 0.70 0.58 0.55 0.55 0.54 0.54 0.54 0.50 0.43 0.41 0.43 0.44 0.38 0.34 0.35", "LAK, whole hole": "0.00 0.00 0.00 0.00 0.01 0.06 0.19 0.25 0.45 0.81 0.79 0.56 0.49 0.51 0.54 0.57 0.64 0.77 0.93 1.00 0.83 0.66 0.62 0.58 0.60 0.61 0.54 0.45 0.39 0.40 0.41 0.41 0.41 0.41 0.38 0.34 0.34 0.36 0.33 0.29 0.29"}, "peaks_in_eV_(and_Mb)": {"r²SCAN, whole hole": "532.9 (0.92), 537.6 (1.08), 546.7 (0.38)", "r²SCAN, half a hole": "533.0 (0.83), 537.8 (1.11), 546.3 (0.44)", "LAK, whole hole": "532.7 (0.86), 537.4 (1.01), 540.3 (0.61)"}, "edge_eV": {"r²SCAN, whole hole": 531.55, "r²SCAN, half a hole": 531.56, "LAK, whole hole": 531.47}, "mean_energy_eV": {"r²SCAN, whole hole": 538.71, "r²SCAN, half a hole": 539.04, "LAK, whole hole": 538.61}}, "change_from_the_perfect_film_eV": {"edge": {"r²SCAN, whole hole": -0.09, "r²SCAN, half a hole": 0.01, "LAK, whole hole": -0.01}, "mean energy": {"r²SCAN, whole hole": 0.1, "r²SCAN, half a hole": 0.0, "LAK, whole hole": 0.09}}, "run_times": ["r²SCAN ground state, with core levels and field gradients, in VASP, 2 runs (170 to 171 atoms): 551 to 875 s each on 16 vCPUs (AMD EPYC).", "r²SCAN single point with a core hole, and its absorption at that density, in VASP, 2 runs (170 to 171 atoms): 2,390 to 2,943 s each on 16 vCPUs (AMD EPYC).", "r²SCAN single point with half a core hole, and its absorption at that density, in VASP, 2 runs (170 to 171 atoms): 1,491 to 1,583 s each on 16 vCPUs (AMD EPYC).", "LAK single point with a core hole, and its absorption at that density, in VASP, 2 runs (170 to 171 atoms): 2,091 to 3,198 s each on 16 vCPUs (AMD EPYC, Intel Xeon).", "LAK ground state, with core levels and field gradients, in VASP, 2 runs (170 to 171 atoms): 712 to 902 s each on 16 vCPUs (Intel Xeon)."]}